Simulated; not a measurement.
{"property": "core-level binding energies and their shifts (XPS)", "surface": "amorphous Si₃N₄ with 4.3 NH₂ and 4.3 NH per nm²", "species": "Mo(CO)6 (hexacarbonylmolybdenum), after a reaction on the surface. It has become C6H2MoNO6 (with NH2 from the slab, bonded to the surface's Si). Within the slab 1 Si–N bond opened.", "structure_from": "r²SCAN+rVV10 in our DFT code relaxed it, after a search with a learned potential. That search was for the whole adsorbate and met this product on the way, so other products may lie lower, and the barrier to it wasn't calculated. In that functional it lies at -0.61 eV from the clean slab and the free adsorbate.", "series": ["Core levels of the products of the adsorption of compounds of Mo on amorphous Si₃N₄ with 4.3 NH₂ and 4.3 NH per nm², changing the ligands"], "slab": "The slab was cut from a glass that learned NEP potentials quenched from the melt, and that r²SCAN+rVV10 relaxed to zero stress. Its lower part is held, and the cut bonds there are capped with H. The learned PET-MAD-S 1.6 annealed both the glass and the slab's top, and r²SCAN+rVV10 then chose among several forms. Here its cell has 31 Si, 46 N, 28 H, Mo, 6 C and 6 O in all, on 1.16 nm², which makes 0.86 of the added species per nm². This is one patch of 1.2 nm² of one glass, whose sites differ from each other and from other patches'. Its top has tetrahedra that share an edge, which may be unusually reactive. The clean face is metastable, as a rearranged form of a slab of 105 atoms lies about 2.9 eV lower in r²SCAN+rVV10.", "definition": "A binding energy is the energy that takes one electron out of that atom's core shell, with the other electrons relaxed and the nuclei held, as in the main line of an X-ray photoelectron spectrum (XPS). It counts from the clean face's vacuum level, with the substrate's own lines held where they are on the clean face, as spectra are aligned in practice. A measured spectrum counts from the sample's Fermi level, and so lies several eV lower, so it's the distances between the lines here, the substrate's included, that compare with one. A shift is this line less the other, so that a positive one is a higher binding energy. Its initial-state part is the change in the depth of the shell's Kohn–Sham level without a hole, and its final-state part is the rest, which is negative where the hole is better screened. Satellites, multiplets and vibrations are left out.", "method": "Plane-wave PAW DFT in VASP 6.6.1, in r²SCAN, HSE06 and PBEsol, all on that one structure, with a cutoff of 450 eV, real-space projectors, Gaussian smearing of 0.05 eV, the Γ point, and the Coulomb kernel cut off across the vacuum. The PAW files are Si_GW, N_GW, H, Mo_sv, C and O. Each energy is the difference of two self-consistent total energies, with and without the hole (ΔSCF). The hole is spherical and has no spin, and the rest of the core is frozen. The runs have no spin. The electron leaves the slab. Our own classical correction turns the thin slab, with a hole in every cell, into a thick solid with one hole. It treats the hole as a charge in a layered dielectric (after Komsa and Pasquarello, Phys. Rev. Lett. 110, 095505, 2013), whose permittivity is the slab's own answer to a field in r²SCAN. With a hole the bands' fillings are held, with few or no empty bands, so VASP's warnings of too few bands and of their order are expected. The energy is minimised until a step gains under 3 meV, or for at most 16 steps (twice, if those still gain over 30), in PBEsol from the ground state's orbitals, and then in each other functional from the last one's. That aims at the state which grows out of the ground state, though where the hole pulls an empty level down, electrons can drift into it. Charges are Bader's, from critic2, and count the hole's own. They're only a rough guide to a shift, since a hole makes its atom's basin swell, and the border between two atoms of one element moves easily. So a species' gain of Bader electrons overstates what the hole draws from the slab, most of all where its atom is bonded to the surface. A bond here is a distance within about 0.4 Å of the sum of two covalent radii.", "scale": "", "known_errors": "Our lab check was on OH, water and small molecules on oxides, half of them on TiO₂. r²SCAN missed 14 measured shifts between two lines of one element in one sample by 0.30 eV on average, or 11% of their mean size (HSE06 by 0.31 eV and PBEsol by 0.29 eV), and by 1.1 at most, and had the right sign in 14 of the 14 of 0.2 eV or more. It missed 4 distances between lines of unlike elements by 0.34 eV on average, or 0.16% (HSE06 by 0.26 eV and PBEsol by 0.53 eV), and by 0.5 at most. That met our own marks. It had no case like this one, with such a species on this sort of substrate, so these values' errors may be larger. A transition metal's own line in a compound is less sure: r²SCAN missed 6 measured shifts of Ti, Cr, Fe and Co between gases by 0.45 eV on average, or 18% (HSE06 by 0.30 eV). The scale of Mo is set in a metallic crystal, and carries over to other materials less well. On such scales r²SCAN's binding energies of gases were off from measurements by -0.1 to +0.1 eV for Sn, -1.2 to -0.3 eV for Ti, -1.1 to -0.3 eV for Cr, +0.3 to +0.4 eV for Fe and +0.2 to +0.9 eV for Co (at most 0.3%), and no other element was tested. A distance between such a line and another element's has that error too, and shifts between like compounds should be surer. On the molecules by which we chose the PAW files, r²SCAN's shifts differed on average from those of all-electron PySCF, whose whole core relaxes, by 0.17 eV for Mo (3%; 4 molecules; 0.04 eV in the final-state part alone), 0.03 eV for O (2%; 8 molecules; 0.05 eV in the final-state part alone), 0.05 eV for C (1%; 10 molecules; 0.03 eV in the final-state part alone), 0.18 eV for Si (7%; 6 molecules; 0.11 eV in the final-state part alone) and 0.04 eV for N (1%; 8 molecules; 0.02 eV in the final-state part alone). In tests on a few insulators and semiconductors, a line moved by 0.03 eV on average and 0.16 at most with the holes twice as far apart, at the same coverage (21 holes, in PBEsol); by 0.03 eV on average and 0.10 at most with a thicker slab (9 holes, in PBEsol); by 0.01 eV on average and 0.08 at most with a finer k-mesh (15 holes, in PBEsol); by 0.03 eV on average and 0.13 at most with a cutoff of 600 eV and exact projectors (9 holes, in r²SCAN). Between our thin slabs of one compound, the distance of the substrate's own lines from each other varies by up to about 0.4 eV (0.7 in SrTiO₃). No shift of a surface species from a free molecule was checked against measurements, and such a one also has the error of the face's vacuum level. The lines are for this coverage, and include the field of the species in the other cells. In three PBEsol tests outside metals, a quarter of the coverage moved a line by 0.14 to 0.37 eV, or 14 to 27% of the species' change to the vacuum level. A line also depends on its structure: bonds 0.02 Å shorter moved one molecule's Hf 4f by 0.22 eV.", "substrate": {"about": "Its own lines are of a hole on one atom near the clean slab's middle, which is only 5 Å under its outermost atoms, moved by their initial-state shifts to the mean of that element's atoms there.", "binding_energy_eV": {"Si 2p3/2": {"r²SCAN": 105.23, "HSE06": 105.27, "PBEsol": 105.11}, "N 1s": {"r²SCAN": 401.02, "HSE06": 401.07, "PBEsol": 401.17}}, "standard_deviation_of_those_atoms'_levels_in_r²SCAN_eV": {"Si": 0.29, "N": 0.36}, "electronic_permittivity_in_the_slab's_middle_in_r²SCAN": 4.1, "change_of_the_vacuum_level_from_the_clean_face's_in_r²SCAN_eV": 1.44}, "lines": [{"line": "Mo 3d5/2", "atom": "Mo1", "which_is": "Mo in C6MoO6, bonded to 6 C", "atoms_like_it_with_itself": 1, "bond_lengths_ang": {"C": [2.03, 2.04, 2.04, 2.04, 2.05, 2.19]}, "height_over_the_clean_face's_outermost_heavy_atom_ang": 2.1, "binding_energy_eV": {"r²SCAN": 232.08, "HSE06": 232.12, "PBEsol": 232.0}, "shifts": [{"from": "free Mo(CO)6's Mo bonded to 6 C", "eV": {"r²SCAN": -2.77, "HSE06": -2.73, "PBEsol": -2.8}, "initial-state_part_in_r²SCAN_eV": -1.85, "final-state_part_in_r²SCAN_eV": -0.92}], "in_r²SCAN": {"bader_charge_without_and_with_the_hole_e": [1.39, 1.09], "species'_gain_of_bader_electrons_with_the_hole": 0.13, "correction_for_the_hole's_images_already_included_eV": 2.95}}, {"line": "O 1s", "atom": "O2", "which_is": "O in C6MoO6, bonded to C, and to Si of the surface", "atoms_like_it_with_itself": 1, "bond_lengths_ang": {"C": [1.34], "surface Si": [1.67]}, "height_over_the_clean_face's_outermost_heavy_atom_ang": -0.9, "binding_energy_eV": {"r²SCAN": 536.56, "HSE06": 536.54, "PBEsol": 536.59}, "shifts": [{"from": "free Mo(CO)6's O bonded to C", "eV": {"r²SCAN": -3.22, "HSE06": -3.25, "PBEsol": -3.21}, "initial-state_part_in_r²SCAN_eV": -2.39, "final-state_part_in_r²SCAN_eV": -0.83}], "in_r²SCAN": {"bader_charge_without_and_with_the_hole_e": [-1.44, -0.85], "species'_gain_of_bader_electrons_with_the_hole": 0.23, "correction_for_the_hole's_images_already_included_eV": 2.67}}, {"line": "C 1s", "atom": "C3", "which_is": "C in C6MoO6, bonded to O and Mo, and to N of the surface", "atoms_like_it_with_itself": 1, "bond_lengths_ang": {"O": [1.34], "Mo": [2.19], "surface N": [1.32]}, "height_over_the_clean_face's_outermost_heavy_atom_ang": 0.0, "doubt": "Its energy was slow to settle, probably as electrons drifted into a level that the hole pulls down. So every functional's value may include some or all of that transfer, and a measured line may be split, or lie higher. ", "binding_energy_eV": {"r²SCAN": 291.02, "HSE06": 291.29, "PBEsol": 291.01}, "shifts": [{"from": "free Mo(CO)6's C bonded to O and Mo", "eV": {"r²SCAN": -2.38, "HSE06": -2.47, "PBEsol": -2.39}, "initial-state_part_in_r²SCAN_eV": -1.02, "final-state_part_in_r²SCAN_eV": -1.36}], "in_r²SCAN": {"bader_charge_without_and_with_the_hole_e": [1.05, 0.11], "species'_gain_of_bader_electrons_with_the_hole": 0.87, "correction_for_the_hole's_images_already_included_eV": 2.84}}, {"line": "O 1s", "atom": "O4", "which_is": "O in C6MoO6, bonded to C", "atoms_like_it_with_itself": 1, "bond_lengths_ang": {"C": [1.15]}, "height_over_the_clean_face's_outermost_heavy_atom_ang": 5.1, "binding_energy_eV": {"r²SCAN": 536.79, "HSE06": 536.8, "PBEsol": 536.79}, "shifts": [{"from": "free Mo(CO)6's O bonded to C", "eV": {"r²SCAN": -3.0, "HSE06": -3.0, "PBEsol": -3.01}, "initial-state_part_in_r²SCAN_eV": -2.04, "final-state_part_in_r²SCAN_eV": -0.96}], "in_r²SCAN": {"bader_charge_without_and_with_the_hole_e": [-1.15, -0.68], "species'_gain_of_bader_electrons_with_the_hole": 0.14, "correction_for_the_hole's_images_already_included_eV": 3.07}}, {"line": "O 1s", "atom": "O5", "which_is": "O in C6MoO6, bonded to C", "atoms_like_it_with_itself": 4, "bond_lengths_ang": {"C": [1.15]}, "height_over_the_clean_face's_outermost_heavy_atom_ang": 2.2, "binding_energy_eV": {"r²SCAN": 537.27, "HSE06": 537.28, "PBEsol": 537.25}, "shifts": [{"from": "free Mo(CO)6's O bonded to C", "eV": {"r²SCAN": -2.51, "HSE06": -2.52, "PBEsol": -2.55}, "initial-state_part_in_r²SCAN_eV": -1.56, "final-state_part_in_r²SCAN_eV": -0.95}], "in_r²SCAN": {"bader_charge_without_and_with_the_hole_e": [-1.16, -0.69], "species'_gain_of_bader_electrons_with_the_hole": 0.11, "range_of_the_like_atoms'_initial-state_shifts_from_this_one_eV": [-0.02, 0.04], "correction_for_the_hole's_images_already_included_eV": 2.95}}, {"line": "C 1s", "atom": "C6", "which_is": "C in C6MoO6, bonded to O and Mo", "atoms_like_it_with_itself": 1, "bond_lengths_ang": {"O": [1.15], "Mo": [2.04]}, "height_over_the_clean_face's_outermost_heavy_atom_ang": 4.0, "binding_energy_eV": {"r²SCAN": 290.4, "HSE06": 290.78, "PBEsol": 290.4}, "shifts": [{"from": "free Mo(CO)6's C bonded to O and Mo", "eV": {"r²SCAN": -2.99, "HSE06": -2.98, "PBEsol": -3.0}, "initial-state_part_in_r²SCAN_eV": -1.98, "final-state_part_in_r²SCAN_eV": -1.01}], "in_r²SCAN": {"bader_charge_without_and_with_the_hole_e": [0.85, 0.31], "species'_gain_of_bader_electrons_with_the_hole": 0.14, "correction_for_the_hole's_images_already_included_eV": 3.0}}, {"line": "C 1s", "atom": "C7", "which_is": "C in C6MoO6, bonded to O and Mo", "atoms_like_it_with_itself": 4, "bond_lengths_ang": {"O": [1.15], "Mo": [2.04]}, "height_over_the_clean_face's_outermost_heavy_atom_ang": 2.2, "binding_energy_eV": {"r²SCAN": 290.75, "HSE06": 291.13, "PBEsol": 290.74}, "shifts": [{"from": "free Mo(CO)6's C bonded to O and Mo", "eV": {"r²SCAN": -2.64, "HSE06": -2.64, "PBEsol": -2.66}, "initial-state_part_in_r²SCAN_eV": -1.61, "final-state_part_in_r²SCAN_eV": -1.03}], "in_r²SCAN": {"bader_charge_without_and_with_the_hole_e": [0.84, 0.29], "species'_gain_of_bader_electrons_with_the_hole": 0.12, "range_of_the_like_atoms'_initial-state_shifts_from_this_one_eV": [-0.02, 0.05], "correction_for_the_hole's_images_already_included_eV": 2.95}}, {"line": "Si 2p3/2", "atom": "Si8", "which_is": "surface Si bonded to 3 N, and to O of the species", "atoms_like_it_with_itself": 1, "bond_lengths_ang": {"N": [1.68, 1.68, 1.7], "species O": [1.67]}, "height_over_the_clean_face's_outermost_heavy_atom_ang": -2.3, "binding_energy_eV": {"r²SCAN": 105.46, "HSE06": 105.51, "PBEsol": 105.3}, "shifts": [{"from": "the substrate's own line", "eV": {"r²SCAN": 0.23, "HSE06": 0.24, "PBEsol": 0.19}, "initial-state_part_in_r²SCAN_eV": 0.11, "final-state_part_in_r²SCAN_eV": 0.12}], "in_r²SCAN": {"bader_charge_without_and_with_the_hole_e": [3.13, 3.2], "correction_for_the_hole's_images_already_included_eV": 2.48}}, {"line": "N 1s", "atom": "N9", "which_is": "surface N bonded to 2 H, and to C of the species", "atoms_like_it_with_itself": 1, "bond_lengths_ang": {"H": [1.01, 1.02], "species C": [1.32]}, "hydrogen_bonds": ["donated to N, 2.13 Å from the H"], "height_over_the_clean_face's_outermost_heavy_atom_ang": -0.5, "binding_energy_eV": {"r²SCAN": 403.88, "HSE06": 403.89, "PBEsol": 403.8}, "shifts": [{"from": "the substrate's own line", "eV": {"r²SCAN": 2.86, "HSE06": 2.82, "PBEsol": 2.63}, "initial-state_part_in_r²SCAN_eV": 2.49, "final-state_part_in_r²SCAN_eV": 0.37}], "in_r²SCAN": {"bader_charge_without_and_with_the_hole_e": [-1.38, -1.32], "correction_for_the_hole's_images_already_included_eV": 2.74}}], "agreement_of_the_functionals": {"shifts_whose_sign_they_agree_on": 9, "shifts_whose_sign_they_disagree_on": 0, "their_mean_span": "0.06 eV, or 3% of the shifts' mean size"}, "clean_face's_top_atoms'_binding_energies_in_r²SCAN_eV": ["N bonded to 2 H and Si, 1.0 Å deep: 402.50", "Si bonded to 4 N, 2.6 Å deep: 105.38", "N bonded to H and 2 Si, 2.2 Å deep: 401.38", "N bonded to 3 Si, 3.2 Å deep: 400.43", "N bonded to 3 Si, 3.0 Å deep: 401.13"], "structure": {"about": "In Å, with z along the outward normal. The atoms with lines are numbered, and the rest of the species and the slab's nearest atoms follow.", "cell_ang": [[10.728, 0.0, 0.0], [0.593, 10.854, 0.0], [0.0, 0.0, 24.0]], "atoms": ["Mo1 0.00 0.00 0.00", "O2 -0.16 0.66 -2.99", "C3 -0.69 -0.16 -2.07", "O4 1.03 0.32 3.00", "O5 -0.43 -3.15 0.12", "C6 0.66 0.20 1.92", "C7 -0.26 -2.01 0.14", "Si8 0.70 0.55 -4.41", "N9 -1.61 -0.96 -2.57", "C 1.90 -0.30 -0.66", "O 2.97 -0.45 -1.06", "C 0.23 1.98 -0.44", "O 0.35 3.06 -0.81", "C -1.94 0.32 0.59", "O -3.03 0.50 0.90", "H -2.11 -1.59 -1.96", "H -1.84 -0.98 -3.57", "N -0.17 0.63 -5.84", "N 1.48 -0.93 -4.38", "N 1.72 1.91 -4.54", "H -1.70 2.19 -3.33", "H 1.36 -1.62 -3.64", "H 0.66 3.74 -3.15", "H 4.40 1.26 -2.22", "H 4.81 -1.04 -2.79", "N -1.95 2.32 -4.30", "H -2.14 -2.99 -4.42", "H -0.29 -3.54 -2.71", "Si 3.40 1.63 -4.46", "Si 2.81 -1.21 -5.44", "Si -0.81 -0.75 -6.69", "Si 1.19 3.39 -5.39", "H -1.73 -4.34 -2.37", "H 4.91 -2.56 -2.15", "Si -0.59 1.97 -6.87", "N -2.22 -0.66 -5.64", "N -1.06 -4.07 -3.08", "N 5.15 -1.98 -2.94", "N 3.87 0.11 -5.13"]}, "run_times": ["the ground state of a slab in VASP, in PBEsol and then r²SCAN and then HSE06, with its answer to a field (118 atoms): 652 s on 16 vCPUs (AMD EPYC).", "a core hole of a slab in VASP, in PBEsol and then r²SCAN and then HSE06, 9 runs (118 atoms): 446 to 857 s each on 16 vCPUs (AMD EPYC, Intel Xeon)."]}